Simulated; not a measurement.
{"series": "The ions of M(C2H4)(CO)5, in the gas", "what_changes": "the central atom, M", "about": "These values are gathered from the members' own records, and the series may have further members that aren't given here. A pair of members is compared in the methods that have both. The methods disagree on it if two put it in opposite orders, each by more than any stated margin, and it's otherwise too close to tell if one is within that margin. Signs are counted likewise. A percentage is null where the mean size is within the margin. Agreement between methods doesn't show that they're right.", "quantities": [{"quantity": "the vertical ionisation energy, in eV", "methods_and_checks": ["Single points in PySCF, in a triple-zeta basis with diffuse functions (quadruple zeta for CCSD(T)), on ωB97X-D3(BJ) structures, with a shared spin–orbit shift and, unless the value is vertical, zero-point energy. A member may never have been made. The check that follows covers only the members that are marked as within it. On 24 measured vertical ionisation energies of transition metals' compounds (d⁰ and d¹⁰ halides and oxides, metallocenes and two carbonyls), ωB97M-V is off by a mean of 0.22 eV (2.3%), which passes the limit of 5% that was set beforehand, as do its trends."], "members": [{"member": "Cr(C2H4)(CO)5", "note": "The double hybrid lies 0.64 eV outside the other functionals' range for this value. Either side may be wrong, as where one determinant describes a species badly.", "ωB97M-V": 7.63, "PBE0-D3(BJ)": 7.89, "r²SCAN-D4": 8.1, "B2GP-PLYP-D3(BJ)": 8.74}, {"member": "Mo(C2H4)(CO)5", "ωB97M-V": 7.79, "PBE0-D3(BJ)": 8.08, "r²SCAN-D4": 8.2, "B2GP-PLYP-D3(BJ)": 8.17}, {"member": "W(C2H4)(CO)5", "note": "ωB97M-V lies 0.31 eV outside the other functionals' range for this value, so the main value is unsure. In smaller compounds of transition metals where it did so, CCSD(T) usually lay towards the others.", "ωB97M-V": 7.72, "PBE0-D3(BJ)": 8.03, "r²SCAN-D4": 8.13, "B2GP-PLYP-D3(BJ)": 8.07}], "agreement": {"margin": 0.05, "all methods": {"on_each_member's_sign": {"agree": 3, "disagree": 0}, "on_each_pair's_order": {"agree": 0, "disagree": 2, "too_close_to_tell": 1}}, "PBE0-D3(BJ) against ωB97M-V": {"on_each_member's_sign": {"agree": 3, "disagree": 0}, "on_each_pair's_order": {"agree": 2, "disagree": 0, "too_close_to_tell": 1}, "mean_difference": 0.287, "mean_absolute_difference_as_percent_of_the_mean_size": 3.7, "mean_absolute_difference_in_changes_between_members_as_percent_of_their_mean_size": 31.2}, "r²SCAN-D4 against ωB97M-V": {"on_each_member's_sign": {"agree": 3, "disagree": 0}, "on_each_pair's_order": {"agree": 2, "disagree": 0, "too_close_to_tell": 1}, "mean_difference": 0.43, "mean_absolute_difference_as_percent_of_the_mean_size": 5.6, "mean_absolute_difference_in_changes_between_members_as_percent_of_their_mean_size": 37.5}, "B2GP-PLYP-D3(BJ) against ωB97M-V": {"on_each_member's_sign": {"agree": 3, "disagree": 0}, "on_each_pair's_order": {"agree": 1, "disagree": 2}, "mean_difference": 0.613, "mean_absolute_difference_as_percent_of_the_mean_size": 8.0, "mean_absolute_difference_in_changes_between_members_as_percent_of_their_mean_size": 475.0}}}, {"quantity": "the adiabatic ionisation energy, in eV", "methods_and_checks": ["Single points in PySCF, in a triple-zeta basis with diffuse functions (quadruple zeta for CCSD(T)), on ωB97X-D3(BJ) structures, with a shared spin–orbit shift and, unless the value is vertical, zero-point energy. A member may never have been made. Each ion has the lowest form that any start reached. Other isomers weren't searched for, and may lie lower. The check that follows covers only the members that are marked as within it. On 23 measured adiabatic ionisation energies of transition metals' compounds (small oxides, carbonyls, Cp compounds and three monofluorides), ωB97M-V is off by a mean of 0.22 eV (2.9%), which passes the limit of 5% that was set beforehand, as do its trends."], "members": [{"member": "Cr(C2H4)(CO)5", "note": "ωB97M-V lies 0.45 eV outside the other functionals' range for this value, so the main value is unsure. In smaller compounds of transition metals where it did so, CCSD(T) usually lay towards the others. The double hybrid lies 0.73 eV outside the other functionals' range for this value. Either side may be wrong, as where one determinant describes a species badly.", "ωB97M-V": 7.19, "PBE0-D3(BJ)": 7.64, "r²SCAN-D4": 7.95, "B2GP-PLYP-D3(BJ)": 8.68}, {"member": "Mo(C2H4)(CO)5", "note": "ωB97M-V lies 0.41 eV outside the other functionals' range for this value, so the main value is unsure. In smaller compounds of transition metals where it did so, CCSD(T) usually lay towards the others.", "ωB97M-V": 7.45, "PBE0-D3(BJ)": 7.87, "r²SCAN-D4": 8.03, "B2GP-PLYP-D3(BJ)": 7.97}, {"member": "W(C2H4)(CO)5", "note": "ωB97M-V lies 0.40 eV outside the other functionals' range for this value, so the main value is unsure. In smaller compounds of transition metals where it did so, CCSD(T) usually lay towards the others.", "ωB97M-V": 7.52, "PBE0-D3(BJ)": 7.92, "r²SCAN-D4": 8.08, "B2GP-PLYP-D3(BJ)": 7.96}], "agreement": {"margin": 0.05, "all methods": {"on_each_member's_sign": {"agree": 3, "disagree": 0}, "on_each_pair's_order": {"agree": 0, "disagree": 2, "too_close_to_tell": 1}}, "PBE0-D3(BJ) against ωB97M-V": {"on_each_member's_sign": {"agree": 3, "disagree": 0}, "on_each_pair's_order": {"agree": 2, "disagree": 0, "too_close_to_tell": 1}, "mean_difference": 0.423, "mean_absolute_difference_as_percent_of_the_mean_size": 5.7, "mean_absolute_difference_in_changes_between_members_as_percent_of_their_mean_size": 15.2}, "r²SCAN-D4 against ωB97M-V": {"on_each_member's_sign": {"agree": 3, "disagree": 0}, "on_each_pair's_order": {"agree": 2, "disagree": 0, "too_close_to_tell": 1}, "mean_difference": 0.633, "mean_absolute_difference_as_percent_of_the_mean_size": 8.6, "mean_absolute_difference_in_changes_between_members_as_percent_of_their_mean_size": 60.6}, "B2GP-PLYP-D3(BJ) against ωB97M-V": {"on_each_member's_sign": {"agree": 3, "disagree": 0}, "on_each_pair's_order": {"agree": 0, "disagree": 2, "too_close_to_tell": 1}, "mean_difference": 0.817, "mean_absolute_difference_as_percent_of_the_mean_size": 11.1, "mean_absolute_difference_in_changes_between_members_as_percent_of_their_mean_size": 318.2}}}, {"quantity": "the adiabatic electron affinity, in eV", "methods_and_checks": ["Single points in PySCF, in a triple-zeta basis with diffuse functions (quadruple zeta for CCSD(T)), on ωB97X-D3(BJ) structures, with a shared spin–orbit shift and, unless the value is vertical, zero-point energy. A member may never have been made. Each ion has the lowest form that any start reached. Other isomers weren't searched for, and may lie lower. The check that follows covers only the members that are marked as within it. On 36 measured adiabatic electron affinities of transition metals' compounds (mostly oxides and carbonyls, with only two halides), ωB97M-V is off by a mean of 0.20 eV (9.8%), which passes the limit of 12% that was set beforehand, as do its trends."], "members": [{"member": "Cr(C2H4)(CO)5", "note": "Cr(C2H4)(CO)5⁻ has 2 stretched or broken Cr–C bonds (3.88, 4.36 Å). Without the long bonds, its pieces are C5CrO5 (Hirshfeld charge -0.95) and C2H4 (Hirshfeld charge -0.04). So this value isn't comparable with an intact ion's. In the reference determinant of B2GP-PLYP-D3(BJ), Cr(C2H4)(CO)5⁻ is a mixture of spins (⟨S²⟩ is 1.07, against 0.75 for a pure doublet), which makes B2GP-PLYP-D3(BJ) less sure.", "ωB97M-V": 0.86, "PBE0-D3(BJ)": 1.15, "r²SCAN-D4": 1.28, "B2GP-PLYP-D3(BJ)": 0.5}, {"member": "Mo(C2H4)(CO)5", "note": "Mo(C2H4)(CO)5⁻ has 2 stretched or broken Mo–C bonds (3.69, 4.65 Å). Without the long bonds, its pieces are C5MoO5 (Hirshfeld charge -0.95) and C2H4 (Hirshfeld charge -0.05). So this value isn't comparable with an intact ion's.", "ωB97M-V": 0.62, "PBE0-D3(BJ)": 0.89, "r²SCAN-D4": 1.03, "B2GP-PLYP-D3(BJ)": 0.77}, {"member": "W(C2H4)(CO)5", "note": "W(C2H4)(CO)5⁻ has 2 stretched or broken W–C bonds (3.49, 4.30 Å). Without the long bonds, its pieces are C5O5W (Hirshfeld charge -0.95) and C2H4 (Hirshfeld charge -0.05). So this value isn't comparable with an intact ion's.", "ωB97M-V": 0.62, "PBE0-D3(BJ)": 0.87, "r²SCAN-D4": 1.03, "B2GP-PLYP-D3(BJ)": 0.71}], "agreement": {"margin": 0.05, "all methods": {"on_each_member's_sign": {"agree": 3, "disagree": 0}, "on_each_pair's_order": {"agree": 0, "disagree": 2, "too_close_to_tell": 1}}, "PBE0-D3(BJ) against ωB97M-V": {"on_each_member's_sign": {"agree": 3, "disagree": 0}, "on_each_pair's_order": {"agree": 2, "disagree": 0, "too_close_to_tell": 1}, "mean_difference": 0.27, "mean_absolute_difference_as_percent_of_the_mean_size": 38.6, "mean_absolute_difference_in_changes_between_members_as_percent_of_their_mean_size": 16.7}, "r²SCAN-D4 against ωB97M-V": {"on_each_member's_sign": {"agree": 3, "disagree": 0}, "on_each_pair's_order": {"agree": 2, "disagree": 0, "too_close_to_tell": 1}, "mean_difference": 0.413, "mean_absolute_difference_as_percent_of_the_mean_size": 59.0, "mean_absolute_difference_in_changes_between_members_as_percent_of_their_mean_size": 4.2}, "B2GP-PLYP-D3(BJ) against ωB97M-V": {"on_each_member's_sign": {"agree": 3, "disagree": 0}, "on_each_pair's_order": {"agree": 0, "disagree": 2, "too_close_to_tell": 1}, "mean_difference": -0.04, "mean_absolute_difference_as_percent_of_the_mean_size": 28.6, "mean_absolute_difference_in_changes_between_members_as_percent_of_their_mean_size": 212.5}}}, {"quantity": "the peak of the total cross section for ionisation by electrons, in Å²", "methods_and_checks": ["The binary-encounter-Bethe (BEB) model, on PySCF's Hartree–Fock orbitals with its threshold moved to DFT's ionisation energy, or on G₀W₀'s levels from ωB97X-D3(BJ). Both have core potentials beyond Ne. On 1 measured peak cross section of a transition metal's compound, BEB on Hartree–Fock's levels is off by 0.30 Å² (2.0%), but that is too few to judge."], "members": [{"member": "Cr(C2H4)(CO)5", "BEB on Hartree–Fock's levels": 20.9, "BEB on G₀W₀'s levels": 24.9}, {"member": "Mo(C2H4)(CO)5", "BEB on Hartree–Fock's levels": 22.7, "BEB on G₀W₀'s levels": 26.8}, {"member": "W(C2H4)(CO)5", "BEB on Hartree–Fock's levels": 22.9, "BEB on G₀W₀'s levels": 26.9}], "agreement": {"BEB on G₀W₀'s levels against BEB on Hartree–Fock's levels": {"on_each_member's_sign": {"agree": 3, "disagree": 0}, "on_each_pair's_order": {"agree": 3, "disagree": 0}, "mean_difference": 4.03, "mean_absolute_difference_as_percent_of_the_mean_size": 18.2, "mean_absolute_difference_in_changes_between_members_as_percent_of_their_mean_size": 5.0}}}, {"quantity": "the mean static electronic polarisability, in Å³", "methods_and_checks": ["ωB97M-V without its VV10 term, in PySCF, with all electrons in x2c-TZVPPall and diffuse functions. The polarisability is the electronic part alone, from the dipole in small static fields. The check that follows covers only the members that are marked as within it. On 16 measured polarisabilities (of hydrides, halides, three metallocenes and OsO4), ωB97M-V is off by a mean of 0.31 Å³ (3.6%), which passes the limit of 6% that was set beforehand, as do its trends."], "members": [{"member": "Cr(C2H4)(CO)5", "ωB97M-V": 19.9}, {"member": "Mo(C2H4)(CO)5", "ωB97M-V": 22.2}, {"member": "W(C2H4)(CO)5", "ωB97M-V": 22.9}]}]}